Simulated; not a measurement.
{"reaction": "SnCl3I → SnCl3 + I", "what": "Loss of I from trichloroiodotin as a radical, in the gas", "about": "Each species is calculated as one uncharged molecule in vacuum, in its lowest form found, whatever its form in a real solid, liquid or vapour. Molecules are chosen to fill series, and some have never been made.", "series": ["Loss of I from MCl3I as a radical, in the gas", "Loss of X from SnCl3X as a radical, in the gas", "Loss of I from SnIZ3 as a radical, in the gas"], "method": {"program": "The DFT code, in Gaussian basis sets, with all electrons and scalar relativity (X2C).", "structures": "Shapes, conformers and spins were searched with the learned potential OrbMol-v2. The lowest few of each spin were then relaxed in PBE0-D3(BJ), which also gave the harmonic vibrations. That used x2c-TZVPPall on C and H, and the energies' basis on other atoms.", "energies": "Single points on those structures, each with a search for lower electronic states, in x2c-TZVPPall (quadruple zeta from K on) with added diffuse functions, and with no counterpoise correction. Open shells are unrestricted, and so is a singlet where that lowers it. Each species has the spin that is lowest in ωB97M-V, which is the main method. ωB97M(2) is a double hybrid.", "CCSD(T)": "On restricted Hartree–Fock orbitals, in x2c-TZVPPall, plus MP2's change on going to x2c-QZVPPall with added diffuse functions. Hf to Hg instead have cc-pwCVTZ-PP and cc-pwCVQZ-PP, with core potentials. The valence is correlated, with any shells just under it, and the rest is frozen. It isn't extrapolated to a complete basis.", "thermal_terms": "An ideal gas at 1 bar, of rigid rotors with PBE0-D3(BJ)'s unscaled harmonic vibrations. The entropy of modes under about 100 cm⁻¹ is damped by Grimme's formula. Only one conformer counts, so entropies and free energies of floppy molecules are rough. All the methods share these terms, and the spin–orbit shift.", "charges_and_bond_orders": "Intrinsic charges and spin populations come from the DFT code's own form of intrinsic atomic orbitals, and bond orders are Wiberg–Mayer indices in similar orbitals.", "spin_orbit_coupling": "Its shift is that of self-consistent two-component PBE0, in a triple-zeta basis with spin–orbit core potentials on heavy atoms. A light degenerate radical has its first-order lowering instead, and a free F, Cl or Br atom has its hydride's shift plus that lowering (an atom's from the DFT code's built-in PBE atom)."}, "check_against_measurements": "On 36 measured main-group bond enthalpies (nearly all to H, halogens or alkyls, and none of them to Ga or In), ωB97M-V is off by a mean of 10 kJ/mol (3.1%), and passes the marks that were set beforehand. Its changes between like molecules are 18% off, and 40 of the 40 clear ones have the right sign. The other methods' mean errors are PBE0-D3(BJ) 4.7% on 39, r²SCAN-D4 5.4% on 39, ωB97M(2) 3.3%, CCSD(T) 3.3% on 38. Cases that the two ωB97M functionals were probably fitted to don't count for those.", "check_of_the_search": "Of 139 random reactions that were searched again, with 2.5 times the effort and other random starts, 0 of 263 species and 2 of 32 saddles came out over 4 kJ/mol lower. The largest fall in a barrier was 41 kJ/mol (13%). The reaction enthalpies moved by a mean of 0.1 kJ/mol (0.04%). That leaves out 1 whose repeat hadn't ended.", "products_less_reactants": {"enthalpy_at_298_K_kJ_per_mol": {"ωB97M-V": 225.4, "PBE0-D3(BJ)": 232.5, "r²SCAN-D4": 225.1, "ωB97M(2)": 242.6, "CCSD(T)": 239.0}, "agreement": "The 5 values agree on its sign. They span 17 kJ/mol, or 8% of ωB97M-V's.", "its_parts_kJ_per_mol": {"ωB97M-V electronic energy": 257.4, "spin–orbit shift": -30.2, "PBE0-D3(BJ) zero-point energy": -2.9, "heating to 298 K": 1.0}, "PBE0-D3(BJ)_entropy_at_298_K_J_per_mol_K": 137, "ωB97M-V_Gibbs_energy_at_1_bar_kJ_per_mol": {"298 K": 185, "500 K": 156, "700 K": 127}, "D3(BJ)_dispersion's_part_of_PBE0's_value_kJ_per_mol": 9.5}, "the_broken_bond_in_PBE0-D3(BJ)": {"ligand": "I", "distances_Å": {"Sn–I": 2.638}, "bond_order": 0.96, "relaxed_force_constant_N_per_m": 174, "ligand's_intrinsic_charge_e": -0.13, "ligand's_Bader_charge_e": -0.3, "electronic_energy_to_part_the_unrelaxed_fragments_kJ_per_mol": 265, "their_relaxation_afterwards_kJ_per_mol": {"the rest": -2, "the ligand": 0}}, "ceilings_on_the_rate": {"method": "A rough ceiling, as no path was searched: the equilibrium constant, times the rate at which the two products would rejoin if every collision of hard spheres 5 Å across did so, and at most kT/h. A barrier to rejoining, a change of spin or the need to line up makes the real rate lower, perhaps by powers of ten. It's the forward rate alone, in the high-pressure limit, so a small molecule at a reactor's pressure can be far slower, and a surface far faster. The rates aren't checked against measurements, and an error of 10 kJ/mol changes one 8-fold at 300 °C. The methods share their entropies, whose error can be tenfold too, and isn't in the spread.", "200 °C": {"log10_of_the_rate_per_s": {"ωB97M-V": -8.0, "PBE0-D3(BJ)": -8.8, "r²SCAN-D4": -8.0, "ωB97M(2)": -9.9, "CCSD(T)": -9.5}, "spread_across_methods_in_powers_of_ten": 1.9, "in_ωB97M-V": {"set_by": "the products' parting", "ΔH_kJ_per_mol": 225, "log10_of_the_prefactor_of_exp(−ΔH/RT)_per_s": 16.8}}, "300 °C": {"log10_of_the_rate_per_s": {"ωB97M-V": -3.7, "PBE0-D3(BJ)": -4.3, "r²SCAN-D4": -3.6, "ωB97M(2)": -5.2, "CCSD(T)": -4.9}, "spread_across_methods_in_powers_of_ten": 1.6, "in_ωB97M-V": {"set_by": "the products' parting", "ΔH_kJ_per_mol": 225, "log10_of_the_prefactor_of_exp(−ΔH/RT)_per_s": 16.8}}, "400 °C": {"log10_of_the_rate_per_s": {"ωB97M-V": -0.6, "PBE0-D3(BJ)": -1.2, "r²SCAN-D4": -0.6, "ωB97M(2)": -2.0, "CCSD(T)": -1.7}, "spread_across_methods_in_powers_of_ten": 1.4, "in_ωB97M-V": {"set_by": "the products' parting", "ΔH_kJ_per_mol": 224, "log10_of_the_prefactor_of_exp(−ΔH/RT)_per_s": 16.8}}}, "species": [{"species": "SnCl3I", "name": "trichloroiodotin", "formula": "Cl3ISn", "spin": "singlet", "starts_relaxed": {"by the learned potential": 16, "by DFT, until clearly higher": 3}, "in_PBE0-D3(BJ)": {"bonds_to_the_centre": [{"ligand": "Cl", "count": 3, "distances_Å": {"Sn–Cl": 2.299}, "bond_order": 0.84, "relaxed_force_constant_N_per_m": 241, "ligand's_intrinsic_charge_e": -0.34}, {"ligand": "I", "count": 1, "distances_Å": {"Sn–I": 2.638}, "bond_order": 0.96, "relaxed_force_constant_N_per_m": 174, "ligand's_intrinsic_charge_e": -0.13}], "angles_degrees": {"Cl–Sn–Cl": [108], "Cl–Sn–I": [111]}, "centre's_charge_e": {"intrinsic": 1.13, "Bader": 1.88}, "dipole_moment_D": 1.37, "highest_filled_level_eV": -8.59, "orbital_gap_eV": 5.25, "zero_point_energy_kJ_per_mol": 11.2, "entropy_at_298_K_J_per_mol_K": 392, "strongest_harmonic_infrared_bands_[cm⁻¹,km/mol]": [[113, 20], [216, 21], [374, 39], [394, 122]], "atoms_Å": "Sn 0.000 0.000 0.000; Cl -1.512 -1.005 -1.411; Cl 2.042 0.029 -1.056; Cl -0.665 2.178 0.317; I 0.144 -1.286 2.299"}}, {"species": "SnCl3", "name": "tin trichloride", "formula": "Cl3Sn", "spin": "doublet", "⟨S²⟩_in_ωB97M-V": 0.755, "starts_relaxed": {"by the learned potential": 16, "by DFT, until clearly higher": 3}, "in_PBE0-D3(BJ)": {"bonds_to_the_centre": [{"ligand": "Cl", "count": 3, "distances_Å": {"Sn–Cl": 2.331}, "bond_order": 0.89, "relaxed_force_constant_N_per_m": 207, "ligand's_intrinsic_charge_e": -0.33}], "angles_degrees": {"Cl–Sn–Cl": [108]}, "centre's_charge_e": {"intrinsic": 1.0, "Bader": 1.58}, "centre's_intrinsic_spin_population": 0.59, "dipole_moment_D": 1.97, "highest_filled_level_eV": -7.72, "orbital_gap_eV": 2.65, "zero_point_energy_kJ_per_mol": 8.3, "entropy_at_298_K_J_per_mol_K": 348, "strongest_harmonic_infrared_bands_[cm⁻¹,km/mol]": [[118, 6], [345, 10], [366, 146]], "atoms_Å": "Sn 0.000 0.000 0.000; Cl -1.473 1.237 1.317; Cl 0.089 1.012 -2.099; Cl 2.119 0.175 0.958"}}, {"species": "I", "name": "iodine atom", "formula": "I", "smiles": "[I]", "spin": "doublet", "⟨S²⟩_in_ωB97M-V": 0.753}], "run_times": ["search over shapes, conformers and spins, with the learned potential OrbMol-v2, 2 runs (4 to 5 atoms): 23 to 25 s each on 4 vCPUs (AMD EPYC).", "PBE0-D3(BJ) relaxations and vibrations, in the DFT code, 3 runs (1 to 5 atoms): 6 to 495 s each on 4 vCPUs (AMD EPYC).", "single points in four functionals, with PBE0's charges and bond orders, in the DFT code, 3 runs (1 to 5 atoms): 7 to 82 s each on 4 vCPUs (AMD EPYC).", "PBE0 single points without and with spin–orbit coupling, in the DFT code, 3 runs (1 to 5 atoms): 4 to 43 s each on 4 vCPUs (AMD EPYC).", "CCSD(T) in a triple-zeta basis, and MP2 in a quadruple-zeta one, in the DFT code (5 atoms): 43 s on 16 vCPUs (AMD EPYC).", "CCSD(T) in a triple-zeta basis, and MP2 in a quadruple-zeta one, in the DFT code (4 atoms): 57 s on 8 vCPUs (AMD EPYC).", "CCSD(T) in a triple-zeta basis, and MP2 in a quadruple-zeta one, in the DFT code (1 atoms): 5 s on 4 vCPUs (AMD EPYC).", "PBE0-D3(BJ) single points of the two unrelaxed fragments, in the DFT code (4 atoms): 6 s on 4 vCPUs (AMD EPYC)."]}